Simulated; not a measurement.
{"formula": "RaMnF4", "space_group": "Cmc2_1", "property": "magnetic ground state among collinear orders", "method": {"name": "r²SCAN+U (U = 1.7 eV on Mn)", "program": "dft", "known_error": "On oxides and halides with a U in our tests, it told rightly whether a magnet has a net moment or is an antiferromagnet in 158 of 184, missed measured ordered moments by 0.3 μB on average, and gave an order to 10 of 11 that really have none."}, "notes": ["The moments are spins alone, and a site's is that within a sphere whose radius is about 0.4 of its atom's shortest bond.", "A label such as F3 counts that element's sites, in the structure's order.", "The values with spin–orbit coupling rest on a further run, with no atom moved and the spins started along c. All the others leave it out.", "Nearly all the compounds of Ra from which the hull is built are copies of like elements' compounds, so a missing competing phase is likelier than usual.", "In our tests on five chlorides and bromides, the gap in r²SCAN with a U was up to 1.5 eV too narrow. We have tested no fluoride, whose gap may be several eV too narrow."], "caution": "Some of these results are doubtful; see the notes after them.", "structure": {"cell": {"a": 4.338, "b": 15.08, "c": 6.083}, "sites": [["Ra", "4a", 0, 0.1502, 0], ["Mn", "4a", 0, 0.4137, 0.0399], ["F", "4a", 0, 0.0775, 0.553], ["F", "4a", 0, 0.3005, 0.2414], ["F", "4a", 0, 0.3301, 0.7712], ["F", "4a", 0, 0.4677, 0.3696]], "relaxed_in": "r²SCAN+U (U = 1.7 eV on Mn)", "starting_structure": "a guess, made by putting other elements into another crystal's structure, with its cell estimated from like compounds, by learned potentials and a fit to DFT's volumes"}, "values": {"magnetic_order": "antiferromagnetic", "kind_of_order_is_decided_in_this_method": true, "net_moment_μB_per_formula_unit": 0.0, "site_moments_μB": {"Mn": [4.2, -4.2], "F3": [0.04, -0.04]}, "with_spin_orbit": {"sizes_of_spin_moments_μB": {"Mn": 4.2}}, "without_it_on_the_same_k_points": {"sizes_of_spin_moments_μB": {"Mn": 4.2}}, "list_of_orders": [{"order": "the ground state's order (spins opposed in all of the Mn–Mn pairs at 4.00 Å, all at 4.34 Å and half at 6.19 Å)", "energy_meV_per_magnetic_atom": -15.2}, {"order": "spins opposed in half of the Mn–Mn pairs at 4.00 Å, all at 4.34 Å and half at 6.19 Å", "energy_meV_per_magnetic_atom": -12.2}, {"order": "spins opposed in none of the Mn–Mn pairs at 4.00 Å, all at 4.34 Å and half at 6.19 Å", "energy_meV_per_magnetic_atom": -9.1}, {"order": "spins opposed in all of the Mn–Mn pairs at 4.00 Å, none at 4.34 Å and none at 6.19 Å", "energy_meV_per_magnetic_atom": -6.6}, {"order": "parallel spins", "energy_meV_per_magnetic_atom": 0}]}, "ground_state": {"method": "r²SCAN+U", "program": "dft", "energy_above_hull_meV_per_atom": 0}, "notes_on_the_results": {"notes": ["By their coarse meshes of k-points, the list's energies can be several meV off.", "Spins are opposed in all of the Mn–Mn pairs at 4.00 Å and in all at 4.34 Å. The spins form alternating (112) layers, 2.5 Å apart. The pairs that F bridges at over 140° are Mn–F–Mn at 4.00 Å (142°) and 4.34 Å (172°), all opposed.", "This is the lowest state found from eight collinear starts. The list's distances and energies, per Mn, are from rougher runs with fewer k-points, on the structure relaxed from parallel spins. With the full k-points, and relaxed only where that promised a gain, this state lies 15.2 meV per Mn below parallel spins. Relaxing this order promised next to no gain, so its structure is the one to which the parallel start relaxed. The list leaves out further states, from −6.5 up."]}}